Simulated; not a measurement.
{"property": "binding energies and charge levels of a defect pair", "host": "rutile SnO₂", "formula": "SnO2", "space_group": "P4_2/mnm", "defect": "Al on a site of Sn next to Ta on a site of Sn", "symbol": "Al_Sn–Ta_Sn", "method": "The defects' values and the gaps are calculated by DFT, and not measured. The main ones are the hybrid HSE06's, with PBE0's and r²SCAN's beside them where those were obtained. The program is the DFT code, a plane-wave PAW code, at 420 eV, with one mean-value k-point in each supercell. In every functional the cell is held at r²SCAN's lattice, and the host's sites and the distances between them are r²SCAN's. At each charge r²SCAN relaxed many starts in the small cell (sites, bonds made or broken, spins and random moves), and the best of those in the main cell. HSE06 then relaxed the best few at the charges that might be stable, with further starts where a carrier might settle on one atom. PBE0, whose gap is wider, relaxed HSE06's lowest states again. Charged cells have Kumagai and Oba's correction (Phys. Rev. B 89, 195205), by our own code, with the static permittivity. Band edges are the perfect crystal's in the same functional, a hybrid's from a coarse mesh plus r²SCAN's change to a fine one, and they aren't shifted to the measured gap. As a check of the size, r²SCAN's lowest structures were relaxed again in the large cell. There is no spin–orbit coupling, dispersion term or vibrational energy. Each run's spin is collinear and fixed. Open shells with no net spin were tried only on dangling bonds in a covalent crystal, or where some moments had turned over by themselves. Holes on separate anions were mostly tried only with parallel spins, so their net spin is undecided.", "known_error": "Against 60 measured levels of pairs, most of them in Si and none a deep one in an oxide, this method's HSE06 missed by 0.09 eV on average and by at most 0.42, so close levels or spins may be in the wrong order, and 14 of the 60 came out metastable or at or beyond a band's edge. Against 18 measured binding energies HSE06 missed by 0.21 eV on average and by at most 0.74, nearly always binding too strongly. Other functionals' values weren't checked against measurements. Levels in wide-gap oxides and nitrides are probably less sure, since they move with the share of exact exchange. The large cell moved about 95% of r²SCAN's levels and bindings by 0.09 eV or less, though it tends to move a layered host's further. Searching 61 defects again, with three times the random moves, found a lower state in HSE06 for 5 of them, by 0.2 to 0.5 eV, and at 7 of 183 stable charges.", "definitions": "The two parts are nearest neighbours of their kinds of site, and an interstitial lies beside its partner or on an atom beside it. A binding energy is the separate parts' energy less the pair's, so it's positive where they attract. At a fixed charge the parts share it in the cheapest way that their counted states allow, which may leave a hole (h⁺) or an electron (e⁻) to the crystal. At a given Fermi level each has its own stable charge, and electrons come and go at that level. A neutral defect is the lowest of its neutral state and its charged ones with their carriers given to the crystal, at the band's edge or self-trapped. Each charge has the lowest sites, shape and spin that were found for it, so a level may join states on unlike sites. Levels are thermodynamic. Stable charges, structures and unlabelled values are HSE06's. A level at or just beyond an edge is of a localised state, and may lie inside the real gap, above all where HSE06's is too narrow. Another functional's values are for the same charges, from its own valence band, and may lie outside its own gap. They're left out where no such state was obtained in it, or its lowest isn't counted. A state isn't counted if a carrier has over 30% of its weight spread on the far half of the atoms, so shallow, hydrogen-like levels are missing, and such a donor or acceptor shows as charged across the gap. Nor is one in which the host breaks down at an extreme charge, by joining its anions with more holes than the parts bring or by further atoms leaving their sites, though most that have a milder charge's shape do count, as do most pairs with v_O at +2. Such states weren't searched in full. A state's energy is its cell's less the perfect cell's, with its electrons exchanged at the valence band's top and no reservoir for its atoms. Its nearest atoms are in Å from its middle. An atom's moment is the spin in its share of the cell, which can be a neighbour's dangling bond's. A small v is a vacancy.", "notes_with_values_in_HSE06_unless_they_name_another_method": [], "band_gap_eV": {"HSE06": 2.84, "PBE0": 3.55, "r2SCAN": 1.77}, "binding_energies": {"at_fixed_charge": [{"reaction": "Al_Sn(0) + Ta_Sn(+1) → Al_Sn–Ta_Sn(+1)", "binding_eV": {"HSE06": 0.13, "PBE0": 0.13}}, {"reaction": "Al_Sn(-1) + Ta_Sn(+1) → Al_Sn–Ta_Sn(0)", "binding_eV": {"HSE06": 0.5, "PBE0": 0.5, "r2SCAN": 0.49, "r2SCAN_in_the_large_cell": 0.5}}], "by_fermi_level_in_HSE06": [{"fermi_level": "the valence band's top", "reaction": "Al_Sn(+1) + Ta_Sn(+1) + e⁻ → Al_Sn–Ta_Sn(+1)", "binding_eV": {"HSE06": -0.14}}, {"fermi_level": "mid-gap", "reaction": "Al_Sn(-1) + Ta_Sn(+1) → Al_Sn–Ta_Sn(0)", "binding_eV": {"HSE06": 0.5}}, {"fermi_level": "the conduction band's bottom", "reaction": "Al_Sn(-1) + Ta_Sn(+1) → Al_Sn–Ta_Sn(0)", "binding_eV": {"HSE06": 0.5}}], "between_neutral_defects_in_HSE06": {"binding_eV": {"HSE06": 2.59}, "with_their_carriers_in_the_crystal": ["Ta_Sn(+1)"]}, "further_apart_in_r2SCAN": {"charge": 0, "about": "Some pairings beyond nearest neighbours, on the nearest pair's kinds of site, each relaxed once at its spin, with no search. A negative energy means that it's bound more strongly.", "pairings": [{"sites_apart_Å": 4.76, "energy_above_the_nearest_pair_eV": {"r2SCAN": 0.19}}]}}, "stable_charges_in_HSE06": [1, 0], "charge_transition_levels": [{"transition": "(+1/0)", "above_valence_band_eV": {"HSE06": 0.39, "PBE0": 0.77}, "below_conduction_band_in_HSE06_eV": 2.46}], "parts_alone": {"Al_Sn": {"stable_charges_in_HSE06": [1, 0, -1], "charge_transition_levels": [{"transition": "(+1/0)", "above_valence_band_eV": {"HSE06": 0.28, "PBE0": 0.67, "r2SCAN": -0.17, "r2SCAN_in_the_large_cell": -0.14}, "below_conduction_band_in_HSE06_eV": 2.57}, {"transition": "(0/-1)", "above_valence_band_eV": {"HSE06": 0.75, "PBE0": 1.14, "r2SCAN": 0.2, "r2SCAN_in_the_large_cell": 0.2}, "below_conduction_band_in_HSE06_eV": 2.09}]}, "Ta_Sn": {"stable_charges_in_HSE06": [1], "charge_transition_levels": []}}, "states": [{"method": "HSE06", "charge": 2, "stable_for_fermi_levels_eV": null, "net_spin_μB": 2, "structure": "One Al lies on a 6-fold site of Sn, with 6 O at 1.82 to 2.07 Å. One Ta lies on a 6-fold site of Sn, with 6 O at 1.95 to 2.04 Å. Those two atoms are 3.05 Å apart. Its largest moments, in μB, are 0.91 on O and 0.91 on O.", "energy_eV": {"HSE06": 1578.647}, "of_which_Kumagai_Oba_correction_eV": 0.337}, {"method": "HSE06", "charge": 1, "stable_for_fermi_levels_eV": [0.0, 0.39], "net_spin_μB": 1, "structure": "One Al lies on a 6-fold site of Sn, with 6 O at 1.92 to 2.11 Å. One Ta lies on a 6-fold site of Sn, with 6 O at 1.93 to 2.06 Å. Those two atoms are 3.07 Å apart. Its largest moments, in μB, are 0.88 on O.", "energy_eV": {"HSE06": 1578.613}, "of_which_Kumagai_Oba_correction_eV": 0.019, "nearest_atoms": ["Al 0.05 -0.06 1.53", "Ta -0.05 0.06 -1.53", "O 0.85 -0.85 3.08", "O 0.85 -0.85 -0.02", "O -0.93 0.93 -0.06", "O -1.41 -1.31 1.57", "O 1.30 1.42 1.58", "O 1.37 1.46 -1.62", "O -1.46 -1.37 -1.62", "O -0.94 0.94 3.00", "O -0.94 0.95 -3.13", "O 0.86 -0.86 -3.14"]}, {"method": "HSE06", "charge": 0, "stable_for_fermi_levels_eV": [0.39, 2.84], "net_spin_μB": 0, "structure": "One Al lies on a 6-fold site of Sn, with 6 O at 1.91 to 2.09 Å. One Ta lies on a 6-fold site of Sn, with 6 O at 1.94 to 2.07 Å. Those two atoms are 3.14 Å apart.", "energy_eV": {"HSE06": 1578.999}, "of_which_Kumagai_Oba_correction_eV": 0, "nearest_atoms": ["Al 0.00 0.00 1.57", "Ta 0.00 0.00 -1.57", "O 0.89 -0.89 3.01", "O -0.89 0.89 3.01", "O -0.89 0.89 -0.10", "O 0.89 -0.89 -0.10", "O 1.38 1.38 1.49", "O -1.38 -1.38 1.49", "O -1.42 -1.41 -1.69", "O 1.42 1.41 -1.69", "O -0.90 0.90 -3.20", "O 0.90 -0.90 -3.20"], "next_state_found": {"method": "HSE06", "higher_by_eV": {"HSE06": 0.1}, "net_spin_μB": 0, "structure": "One Ta lies on a 6-fold site of Sn, with 6 O at 1.94 to 2.08 Å. One Al lies on a 6-fold site of Sn, with 6 O at 1.93 to 2.06 Å. Those two atoms are 3.68 Å apart."}}], "search": {"charges_tried": [-2, -1, 0, 1, 2, 3], "r2SCAN_relaxations_in_the_small_cell": 301, "r2SCAN_relaxations_in_the_main_cell": 21, "HSE06_relaxations": 13}, "host_crystal": {"lattice": "relaxed in r²SCAN", "primitive_cell_Å": ["0.0000 0.0000 3.2003", "4.7600 0.0000 0.0000", "0.0000 4.7600 0.0000"], "atoms_Å": ["Sn 0.0000 0.0000 0.0000", "Sn 2.3800 2.3800 1.6002", "O 1.4560 1.4560 0.0000", "O 3.3040 3.3040 0.0000", "O 0.9240 3.8361 1.6002", "O 3.8361 0.9240 1.6002"], "static_permittivity_in_r2SCAN_xx_yy_zz": [11.9, 11.9, 9.6], "supercells": {"small": {"atoms": 72, "nearest_image_Å": 9.6}, "main": {"atoms": 120, "nearest_image_Å": 12.4, "matrix": [[-2, 2, -1], [2, -1, -2], [-2, -2, 1]], "k_point": [0.188, -0.23, 0.25]}, "large": {"atoms": 288, "nearest_image_Å": 16.5}}}, "run_times": ["search of many r²SCAN relaxations, four at a time, in the small cell, 9 runs (72 atoms): 433 to 1,581 s each on 16 vCPUs (AMD EPYC).", "r²SCAN relaxation, in the main cell, 24 runs: 39 to 217 s each on 8 vCPUs (AMD EPYC, Intel Xeon).", "HSE06 band edges, in the primitive cell (6 atoms): 9 s on 32 vCPUs (AMD EPYC).", "r²SCAN band edges, in the primitive cell, 2 runs (6 atoms): 8 s each on 32 vCPUs (AMD EPYC).", "HSE06 relaxation, in the main cell, 14 runs: 6 to 18 s each on one H100.", "r²SCAN relaxation, in the large cell, 4 runs: 4 to 9 s each on one H100.", "PBE0 relaxation, in the main cell, 4 runs: 5 to 8 s each on one H100.", "PBE0 band edges, in the primitive cell (6 atoms): 8 s on 32 vCPUs (AMD EPYC)."]}